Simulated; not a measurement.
{"formula": "Mo3Co2N", "space_group": "P4_132", "property": "surface energy and work function", "of": {"face": "(1 1 0)", "termination": "half a plane of Mo2N2, with Mo at 0.44 Å beneath it as cut"}, "method": {"name": "r²SCAN on a slab", "program": "dft", "known_error": "In our r²SCAN tests on four faces of Fe and Ni, work functions were 0.25 to 1.0 eV too low, and Fe's mean surface energy matched measurement; other magnets' are untested."}, "notes": ["The slab was started in the crystal's magnetic order, and no other was tried at the face.", "The surface stress is rough: in our test on one face of a metal, it went from 0.8 to 1.9 N/m with the mesh and the thickness.", "The moments are sizes, for each element's outermost atoms, however deep those lie. Each is within a sphere whose radius is about 0.4 of its atom's shortest bond, so a change in that bond at the face changes the value by that alone.", "The cut leaves half of one plane on each side, and a face that ends in a whole plane can have very different values.", "The cut breaks 28.9 Mo–Co (2.70 to 2.83 Å), 19.3 Mo–Mo (2.78 to 2.80 Å), 12.8 Mo–N (2.08 Å) and 3.2 Co–Co (2.45 Å) bonds per nm², for the two new faces together.", "The slab is bare and stoichiometric. A learned potential (PET-OMat) chose its cut and starting positions, from which r²SCAN relaxed it. A reconstruction may have been missed, and no other thickness was tried.", "The remaining notes are on the crystal's structure and ground state.", "r²SCAN can give a metal moments that are too large, or that the real one lacks, and can choose the wrong order.", "r²SCAN puts the magnetic metals Cr, Fe and Co too low in energy beside many of their compounds, so this crystal's energy above the hull may be too high."], "values": {"surface_energy_J_per_m2": 2.88, "work_function_eV": 4.16, "tensile_surface_stress_averaged_over_directions_N_per_m": 1.0, "outer_atoms_move_out_from_slab_middle_A": {"Mo": -0.4, "N": -0.15}, "moment_within_spheres_of_topmost_atoms_μB": {"Co": {"least": 1.59, "greatest": 1.92}}, "their_moment_within_spheres_in_the_crystal_μB": {"Co": 1.65}}, "structure": {"cell": {"a": 6.636}, "sites": [["Mo", "12d", 0.125, 0.2028, 0.4528], ["Co", "8c", 0.071, 0.071, 0.071], ["N", "4a", 0.375, 0.375, 0.375]], "relaxed_in": "r²SCAN", "starting_structure": "a measured one from the Crystallography Open Database", "slab": {"atoms": 72, "thickness_A": 14.1, "surface_cell": {"a": 6.64, "b": 9.39, "gamma": 90.0}}}, "ground_state": {"method": "r²SCAN", "program": "dft", "energy_above_hull_meV_per_atom": 35, "magnetic_order": "ferromagnetic"}, "notes_on_the_results": {"notes": ["Another cut of this face gives 2.9 J/m², as the mean of its two sides.", "Another cut of this face gives 2.7 J/m², as the mean of its two sides."]}, "run_times": {"this_property": ["The learned potential PET-OMat, first guess at the structure, which DFT may not use (24 atoms): 14 s on 4 vCPUs (AMD EPYC).", "The learned potential PET-OMat, screening and relaxations of candidate slabs, 3 runs (at most 96 atoms): from 89 s (1 face) to 2.1 min (5 faces) on 16 vCPUs (AMD EPYC), summing to 5.3 min.", "r²SCAN relaxation in a fixed cell, 5 runs (spin-polarised, cell with vacuum): from 5.5 min (48 atoms, 36 k-points, 6 steps) to 15 min (96 atoms, 16 k-points, 8 steps) on 16 vCPUs (AMD EPYC), summing to 47 min.", "r²SCAN single point, 8 runs (spin-polarised): from 77 s (24 atoms, 810 k-points) to 14 min (96 atoms, 30 k-points, cell with vacuum) on 16 vCPUs (AMD EPYC), summing to 55 min.", "Together these used 29 vCPU-hours.", "These runs were for 5 cuts of its faces together."]}}